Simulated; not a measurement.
{"material": "amorphous SiO₂/largely crystalline HfO₂ with an oxide layer of 75% Sn and 25% Ge", "family": "dipole layers between amorphous silica and largely crystalline hafnia", "design": {"dopant": "Sn", "codopant": "Ge", "share": 25}, "added_cations_1e14_per_cm2": {"Ge": 1.81, "Sn": 5.44}, "method": "Learned potentials made this structure. NEP89 quenched the two films, and PET-MAD relaxed them, and then, with every mass set to 25 u, melted the middle of the stack at 5000 K, held it at 3200 K for 4.5 ps, cooled it to 1400 K in 9 ps and then to 100 K, and relaxed it. r²SCAN at 500 eV (PAW, Γ point, dipole correction) then relaxed it for up to 12 steps, towards 0.12 eV/Å. Atoms tagged 0 stayed where the potentials put them, and those tagged 2 moved as one body. The undoped stacks' and crystalline oxides' values were calculated beforehand in the DFT code, with the same PAW files. A threshold shift is the vacuum step of a blank, which is the same stack with a layer of HfO₂, less this stack's.", "check_against_measurements": "This method missed its check: for six elements, differences between mean shifts were 0.32 V off, where 0.25 was allowed and predicting no change gives 0.44. That supports a large change's direction, and not its size. The other quantities are unchecked. No measured shift was compared for Ge. No measured shift was compared for Sn.", "limits": "There is no silicon channel, gate metal or fixed charge, and the layer was put at the interface by hand. The potentials have no explicit long-range electrostatics. PET-MAD's energies favour large dipoles more than r²SCAN's do, so it probably exaggerates differences between layers. The slab's free faces can set its gap. The melt's height is fixed by an assumed volume for each oxide, which the added thickness mostly repeats.", "note": "This is one small glass. Its step scatters from glass to glass by 0.6 to 1.2 V, depending on the layer, so only the mean of many is a prediction. A state's shares are as the DFT code divides it among the atoms, and another division would give other shares.", "zero_of_the_shifts": "The blank only adds HfO₂ to HfO₂, which should shift nothing, yet its vacuum step lies 0.26 ± 0.05 V from that of the stack with no layer, for an unknown cause. So the zero of these shifts is unsure by about that much, and those from the blank were mostly more negative than the measured ones.", "threshold_shift_of_all_cells_V": {"mean": 0.03, "standard_error": 0.074, "cells": 123, "mean_from_the_stack_with_no_layer": 0.295}, "r2SCAN": {"vacuum_step_hafnia_less_silica_eV": 0.406, "slab_gap_eV": 2.467, "highest_filled_state_shares": {"O": 0.95, "Si": 0.0, "Hf": 0.05, "Sn": 0.0, "Ge": 0.0}, "lowest_empty_state_shares": {"O": 0.61, "Si": 0.03, "Hf": 0.03, "Sn": 0.31, "Ge": 0.03}, "threshold_shift_V": -0.953, "largest_force_left_eV_per_angstrom": 0.08, "dopants": {"Ge": {"effective_coordination_number": 4.32, "oxygen_bond_angstrom": 1.784, "share_of_its_oxygens_on_Si": 0.25, "share_of_its_oxygens_on_Hf": 0.38}, "Sn": {"effective_coordination_number": 4.69, "oxygen_bond_angstrom": 2.052, "share_of_its_oxygens_on_Si": 0.4, "share_of_its_oxygens_on_Hf": 0.35}}, "Si_O_Si_bridges": 40, "oxygens_on_one_Si": 15, "O_O_bonds": 1}, "structure_from_the_learned_potentials": {"cell_angstrom": [10.5, 10.5, 29.0], "elements": "O O Si Si O O O O O Si O O O Si Si Si O O Si O Si O O Si O Si O Si O O O O O O O Si Si O Si O Si Si Si O O O Si Si O Si O O O O Si O O Si O O O O O O Si O O O O O Si O Hf O O O O Hf Hf Hf O O O O O Hf O Hf O Hf O O O O Hf Hf O O Hf O O O Hf Hf Hf O O O O Hf O O Hf O O Hf Hf O O O O O O O O Hf O Hf O O O O Hf O O O Hf Hf O Hf O O Hf O O O O O O O O O Sn O O Sn Ge Sn O Sn O O Ge O Sn O O Sn", "tags": "010111000101001111101011001110110110000000100001010000011011101101010011221212221111212121112222121211121222112221121122122111121112122122211212111111111111111111111111", "positions_angstrom": [[4.548, 9.423, 6.132], [9.894, 3.496, 9.229], [1.286, 8.733, 8.741], [0.713, 2.41, 9.691], [1.953, 7.387, 13.686], [3.538, 0.841, 10.472], [8.358, 1.677, 8.302], [8.595, 7.397, 7.595], [8.01, 4.345, 7.407], [3.701, 6.916, 11.127], [7.079, 8.586, 5.642], [0.176, 1.552, 10.921], [4.397, 6.359, 8.519], [4.321, 5.8, 7.022], [6.053, 9.966, 14.159], [2.703, 9.99, 10.955], [8.836, 8.396, 9.983], [7.81, 3.612, 10.689], [9.115, 4.513, 10.443], [0.946, 1.65, 8.284], [9.358, 7.25, 8.999], [2.76, 8.645, 8.053], [5.945, 1.19, 9.524], [4.823, 1.222, 16.623], [8.089, 6.135, 5.416], [7.242, 4.876, 6.062], [5.294, 0.059, 12.874], [4.5, 1.931, 9.655], [5.642, 8.388, 14.361], [6.336, 0.711, 5.16], [7.455, 8.137, 12.245], [2.334, 5.982, 11.043], [6.229, 2.314, 7.199], [7.671, 10.202, 14.221], [10.366, 4.681, 11.428], [0.662, 1.818, 6.673], [0.393, 9.435, 6.066], [3.767, 2.085, 8.134], [6.037, 2.273, 5.602], [2.039, 2.406, 6.097], [8.977, 3.139, 7.871], [6.831, 1.205, 8.2], [0.249, 0.438, 12.135], [0.237, 0.528, 5.767], [6.647, 10.227, 7.579], [4.456, 2.57, 5.461], [3.451, 2.866, 6.716], [8.9, 8.416, 11.609], [1.895, 8.942, 5.624], [1.528, 4.618, 11.399], [9.952, 2.892, 6.588], [6.951, 3.549, 5.09], [3.434, 4.455, 6.998], [9.718, 8.455, 5.473], [8.378, 7.651, 6.008], [4.997, 3.288, 10.49], [1.804, 3.495, 10.187], [3.227, 8.516, 6.479], [9.56, 9.876, 11.899], [8.803, 5.732, 17.931], [1.816, 10.439, 12.262], [3.613, 6.975, 6.152], [4.722, 2.809, 16.296], [4.762, 6.26, 9.934], [6.135, 9.835, 6.081], [8.858, 5.841, 9.62], [0.512, 7.299, 8.917], [9.974, 7.335, 12.168], [0.296, 9.447, 7.679], [5.799, 5.492, 6.456], [6.332, 3.761, 11.516], [1.422, 9.724, 9.972], [1.375, 0.132, 22.38], [5.21, 8.887, 21.901], [3.53, 4.98, 17.847], [0.007, 0.136, 23.853], [1.083, 7.145, 20.223], [9.212, 1.882, 23.48], [1.374, 7.132, 22.379], [9.212, 8.881, 23.483], [3.328, 7.531, 16.428], [6.283, 8.844, 18.213], [6.408, 0.12, 20.255], [9.665, 3.619, 17.374], [5.255, 7.135, 23.859], [7.517, 7.208, 18.64], [8.067, 0.132, 23.909], [5.134, 4.764, 16.523], [2.487, 1.882, 22.097], [10.259, 5.516, 19.761], [3.748, 7.421, 19.429], [6.269, 5.582, 18.052], [0.008, 7.135, 23.854], [8.067, 3.633, 23.907], [3.96, 8.881, 23.484], [6.624, 7.133, 22.385], [4.448, 6.771, 12.57], [10.46, 5.388, 21.896], [2.274, 0.248, 18.549], [7.735, 1.883, 22.097], [3.292, 2.291, 19.059], [9.107, 0.072, 20.037], [7.648, 3.871, 18.459], [1.375, 3.633, 22.38], [5.061, 8.74, 19.841], [8.066, 7.132, 23.91], [5.256, 0.134, 23.858], [7.736, 5.384, 22.096], [3.854, 10.389, 19.719], [5.052, 1.734, 19.806], [7.738, 8.882, 22.097], [5.256, 3.634, 23.859], [3.959, 5.382, 23.485], [9.447, 0.9, 16.156], [1.066, 3.631, 20.099], [3.96, 1.881, 23.486], [7.63, 10.479, 18.608], [1.073, 5.505, 18.205], [10.46, 8.887, 21.897], [5.209, 5.387, 21.902], [1.376, 8.921, 18.279], [0.007, 3.634, 23.852], [2.814, 3.633, 23.907], [5.822, 1.129, 17.938], [9.014, 3.864, 20.001], [9.984, 1.946, 19.829], [7.22, 3.99, 16.351], [6.624, 0.132, 22.386], [6.264, 3.317, 19.891], [8.295, 1.883, 18.557], [3.395, 0.535, 16.914], [2.815, 0.132, 23.908], [2.443, 7.046, 18.095], [10.46, 1.887, 21.895], [2.488, 8.883, 22.093], [1.079, 0.209, 20.256], [9.211, 5.382, 23.482], [6.623, 3.633, 22.385], [5.208, 1.888, 21.901], [2.093, 3.685, 18.272], [8.834, 8.863, 18.209], [2.814, 7.132, 23.907], [10.321, 8.846, 19.75], [2.487, 5.383, 22.095], [6.226, 2.741, 12.732], [0.704, 1.681, 18.125], [9.073, 7.149, 20.025], [5.556, 5.969, 14.949], [10.323, 1.017, 13.588], [10.09, 3.43, 14.885], [5.52, 0.438, 15.39], [3.436, 8.539, 10.96], [1.503, 4.312, 14.734], [1.647, 3.004, 16.294], [3.283, 5.052, 15.097], [4.472, 1.879, 13.328], [10.41, 2.347, 16.439], [0.004, 7.34, 14.063], [0.326, 5.872, 15.412], [8.952, 4.958, 15.881], [10.099, 8.997, 14.99], [6.474, 7.304, 20.311], [9.318, 0.001, 14.648], [8.438, 6.367, 14.463], [3.708, 7.009, 14.552], [6.534, 5.28, 12.018], [1.901, 4.004, 12.827], [6.63, 6.735, 13.4]]}, "structure_after_r2SCAN": {"cell_angstrom": [10.5, 10.5, 29.0], "elements": "O O Si Si O O O O O Si O O O Si Si Si O O Si O Si O O Si O Si O Si O O O O O O O Si Si O Si O Si Si Si O O O Si Si O Si O O O O Si O O Si O O O O O O Si O O O O O Si O Hf O O O O Hf Hf Hf O O O O O Hf O Hf O Hf O O O O Hf Hf O O Hf O O O Hf Hf Hf O O O O Hf O O Hf O O Hf Hf O O O O O O O O Hf O Hf O O O O Hf O O O Hf Hf O Hf O O Hf O O O O O O O O O Sn O O Sn Ge Sn O Sn O O Ge O Sn O O Sn", "tags": "010111000101001111101011001110110110000000100001010000011011101101010011221212221111212121112222121211121222112221121122122111121112122122211212111111111111111111111111", "positions_angstrom": [[4.548, 9.423, 6.132], [9.893, 3.516, 9.211], [1.286, 8.733, 8.741], [0.732, 2.456, 9.663], [1.94, 7.415, 13.53], [3.522, 0.881, 10.432], [8.358, 1.677, 8.302], [8.595, 7.397, 7.595], [8.01, 4.345, 7.407], [3.712, 6.967, 11.066], [7.079, 8.586, 5.642], [0.23, 1.614, 10.907], [4.397, 6.359, 8.519], [4.321, 5.8, 7.022], [6.048, 10.06, 13.981], [2.718, 10.025, 10.925], [8.84, 8.462, 9.917], [7.83, 3.621, 10.695], [9.116, 4.543, 10.438], [0.946, 1.65, 8.284], [9.357, 7.268, 8.998], [2.76, 8.645, 8.053], [5.946, 1.2, 9.52], [4.767, 1.3, 16.452], [8.089, 6.135, 5.416], [7.242, 4.876, 6.062], [5.31, 0.156, 12.686], [4.511, 1.955, 9.65], [5.641, 8.496, 14.219], [6.336, 0.711, 5.16], [7.455, 8.218, 12.155], [2.356, 6.039, 10.919], [6.229, 2.314, 7.199], [7.662, 10.294, 14.088], [10.397, 4.731, 11.375], [0.662, 1.818, 6.673], [0.393, 9.435, 6.066], [3.767, 2.085, 8.134], [6.037, 2.273, 5.602], [2.039, 2.406, 6.097], [8.977, 3.139, 7.871], [6.831, 1.205, 8.2], [0.284, 0.481, 12.1], [0.237, 0.528, 5.767], [6.647, 10.227, 7.579], [4.456, 2.57, 5.461], [3.451, 2.866, 6.716], [8.905, 8.489, 11.541], [1.895, 8.942, 5.624], [1.559, 4.678, 11.303], [9.952, 2.892, 6.588], [6.951, 3.549, 5.09], [3.434, 4.455, 6.998], [9.718, 8.455, 5.473], [8.378, 7.651, 6.008], [5.023, 3.319, 10.459], [1.821, 3.564, 10.085], [3.227, 8.516, 6.479], [9.587, 9.937, 11.833], [8.753, 5.823, 17.715], [1.84, 10.461, 12.235], [3.613, 6.975, 6.152], [4.662, 2.881, 16.102], [4.816, 6.325, 9.904], [6.135, 9.835, 6.081], [8.841, 5.864, 9.613], [0.512, 7.299, 8.917], [9.974, 7.39, 12.061], [0.296, 9.447, 7.679], [5.799, 5.492, 6.456], [6.338, 3.822, 11.5], [1.429, 9.743, 9.952], [1.292, 0.207, 22.188], [5.127, 8.961, 21.709], [3.467, 5.053, 17.663], [-0.076, 0.211, 23.661], [1.024, 7.224, 20.009], [9.13, 1.957, 23.288], [1.292, 7.207, 22.187], [9.13, 8.956, 23.291], [3.244, 7.645, 16.277], [6.223, 8.922, 18.01], [6.341, 0.19, 20.06], [9.648, 3.69, 17.206], [5.172, 7.21, 23.667], [7.449, 7.284, 18.439], [7.984, 0.207, 23.716], [5.088, 4.829, 16.378], [2.404, 1.957, 21.904], [10.191, 5.592, 19.582], [3.684, 7.517, 19.239], [6.207, 5.639, 17.882], [-0.075, 7.21, 23.661], [7.984, 3.708, 23.715], [3.877, 8.956, 23.292], [6.541, 7.207, 22.193], [4.455, 6.807, 12.491], [10.377, 5.463, 21.704], [2.223, 0.312, 18.364], [7.652, 1.958, 21.905], [3.24, 2.358, 18.865], [9.036, 0.14, 19.855], [7.591, 3.907, 18.292], [1.292, 3.707, 22.187], [5.01, 8.82, 19.652], [7.984, 7.206, 23.718], [5.173, 0.209, 23.666], [7.653, 5.458, 21.904], [3.792, 10.462, 19.523], [4.982, 1.791, 19.635], [7.655, 8.957, 21.905], [5.173, 3.709, 23.667], [3.876, 5.457, 23.293], [9.409, 0.97, 16.039], [0.998, 3.687, 19.917], [3.877, 1.956, 23.294], [7.58, 10.552, 18.427], [1.012, 5.567, 18.033], [10.378, 8.962, 21.704], [5.126, 5.462, 21.71], [1.309, 9.001, 18.085], [-0.076, 3.709, 23.659], [2.732, 3.708, 23.715], [5.77, 1.202, 17.746], [8.944, 3.944, 19.806], [9.931, 2.01, 19.655], [7.181, 4.039, 16.176], [6.542, 0.206, 22.194], [6.195, 3.37, 19.68], [8.258, 1.948, 18.361], [3.349, 0.588, 16.718], [2.732, 0.207, 23.716], [2.352, 7.123, 17.953], [10.377, 1.962, 21.702], [2.406, 8.958, 21.901], [1.006, 0.296, 20.05], [9.128, 5.457, 23.289], [6.541, 3.708, 22.193], [5.126, 1.963, 21.709], [2.039, 3.756, 18.112], [8.786, 8.943, 18.008], [2.731, 7.207, 23.714], [10.249, 8.922, 19.554], [2.404, 5.458, 21.903], [6.201, 2.869, 12.761], [0.663, 1.756, 17.938], [9.008, 7.222, 19.82], [5.538, 6.084, 14.852], [10.35, 1.071, 13.534], [10.062, 3.499, 14.716], [5.465, 0.58, 15.16], [3.465, 8.585, 10.887], [1.483, 4.379, 14.603], [1.633, 3.055, 16.119], [3.265, 5.129, 14.936], [4.463, 1.939, 13.308], [10.393, 2.413, 16.284], [0.002, 7.392, 13.956], [0.31, 5.927, 15.288], [8.917, 5.011, 15.748], [10.08, 9.05, 14.864], [6.413, 7.386, 20.105], [9.303, 0.06, 14.551], [8.422, 6.42, 14.324], [3.68, 7.083, 14.451], [6.562, 5.363, 11.919], [1.954, 4.051, 12.71], [6.618, 6.822, 13.31]]}, "run_times": ["melt and quench of 2 cells with the learned potential PET-MAD, 64 runs (168 atoms): 3,478 to 8,667 s each on 4 vCPUs (AMD EPYC).", "r²SCAN relaxation, 128 runs (168 atoms): 98 to 833 s each on 16 vCPUs (AMD EPYC, Intel Xeon).", "HSE06 single point, 4 runs (168 atoms): 520 to 907 s each on 16 vCPUs (AMD EPYC, Intel Xeon)."]}